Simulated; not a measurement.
{"step": "Ti(N(CH3)2)2CpN* + H* → Ti(N(CH3)2)CpN* + HN(CH3)2*", "abbreviations": {"Cp": "cyclopentadienyl, C5H5"}, "face": "TiN(100)", "about": "Part of a network of reactions for the thermal atomic layer deposition of TiN on itself. The slab was cut from the crystal at rev-vdW-DF2's lattice (a = 4.230 Å), and is 6.4 Å thick, with its lowest 50% of atoms held and N and Ti outermost. In rev-vdW-DF2 it had the lowest surface energy of 6 endings with the film's own formula, of 6 low-index faces that aren't polar, each in its smallest cell. In rev-vdW-DF2's tests of this slab with Cl, CO and an adatom, a finer k-mesh than the energies' moved an energy of adsorption by up to 0.03 eV (1.4%), a wider cell (where the site was the same) by 0.010 eV (0.5%), and more held layers by 0.12 eV (6.2%), where the percentages are of those energies' mean size. Its low work function can bring the program's warning of density in the vacuum, but 7.5 Å more vacuum moved the energies of NH₃, NH₂ and Br by under 0.001 eV (0.1% of their binding). Vibrations are taken on a rigid slab, so by the reduced mass the stretch of a bond to one of its N, other than H's, can be a quarter or more too low.", "method": "Plane-wave PAW DFT in our DFT code. rev-vdW-DF2 made the structures and vibrations, from starts that learned potentials proposed, and r²SCAN+rVV10, optB88-vdW and RPBE are single points on those structures. optB88-vdW is close kin to rev-vdW-DF2, so their agreement shows little, and RPBE has no dispersion, so it binds large fragments too weakly. A star marks what is adsorbed. Each fragment is alone in its cell on a clean face, where a film that grows is crowded and rough. Energies are electronic, with no zero-point energy unless they say so. The slab is Ti60N60, with its lowest 60 atoms held, in a cell of 1.34 nm² by 25 Å, with a dipole correction. Its k-mesh is 2×2 shifted for structures and 2×2 shifted for energies, which are extrapolated from a Gaussian smearing of 0.2 eV. Each energy had a search for lower electronic states. rev-vdW-DF2's also tested for a magnet, and the other methods have spin only where it found one. Wavenumbers are with the slab held still, so by the reduced mass the stretch of a bond to one of its atoms is too low, by up to about half where that atom is much the lighter. Reactants and products are each at their lowest found, and apart, from runs that aren't among those timed here. Atoms count as bonded within 1.22 times the sum of their covalent radii plus 0.1 Å, and hollows of different stacking aren't told apart.", "search": "The learned potential PET-MAD began 18 scans and 40 guesses with the bonds half made, and refined the lowest, which it also tried at 24 other places. Another learned potential climbed from 32 copies of the lowest tops. DFT tried 3 of the lowest paths, and a lower one may exist. Moves between sites and conformers are taken to be faster than the step. One calculator jumped between all these structures, which is the likely cause of any warning on its trajectory's energy.", "known_errors": ["Against 15 barriers of small molecules on Ru, Rh, Ir and NiAl, derived from measurements (three are those of functionals that match molecular beams, one of them RPBE), the mean absolute error was 0.41 eV (46% of the mean size) in rev-vdW-DF2, 0.50 (55%) in r²SCAN+rVV10, 0.35 (39%) in optB88-vdW and 0.16 (18%) in RPBE. On average rev-vdW-DF2 put the 7 from the gas 0.56 eV (77%) too low, the 5 splittings on the surface 0.29 eV (31%) too low and the 3 recombinations 0.28 eV (22%) too high. In rev-vdW-DF2, 29 differences between them of over 0.2 eV (0.87 on average) were 58% off, and 86% had the right sign. So rev-vdW-DF2 missed our pass mark (0.2 eV and 25%, with differences under 50% off and 85% right in sign). RPBE met it. Trends between faces are barely tested. No measured case had a halogen, a precursor or a large ligand, or was on Mo or a silicide.", "In all 26 whole reactions that were checked against tabulated enthalpies (of metal halides, carbonyls and RuO₄), all four methods put the way from the gaseous precursor to the film too far uphill, by a mean 1.6 to 1.9 eV a molecule (47% to 57% of the mean size). Their spread doesn't show this error, and how it's shared among the steps is unknown.", "A random 162 steps were searched again on PET-MAD alone, about three times as hard and from another seed. In rev-vdW-DF2 its top was over 0.1 eV lower (about 14% of a typical barrier) in 24, and that much higher in 11. Only 10 of the lower ones were converged saddles that lead to the products, and those were at most 0.5 eV lower.", "As a test of the program alone, VASP made r²SCAN+rVV10 single points on the same structures for 1099 steps of smaller fragments without spin. Its barriers differed from our DFT code's by a mean 0.004 eV (0.6% of their mean size), and by at most 0.03."], "outcome": "The top is a saddle that was converged on DFT's forces, with a negative curvature along its mode. DFT relaxations from its two sides gave the structures before and after it. Those could stop at 0.05 eV/Å, so either may be a shelf and no true minimum.", "top_above_the_reactants_eV": {"rev-vdW-DF2": 0.88, "r²SCAN+rVV10": 1.1, "optB88-vdW": 1.02, "RPBE": 0.84, "range": "0.26 eV, 27% of their mean size (0.22 eV without RPBE)"}, "reaction_energy_eV": {"rev-vdW-DF2": -1.18, "r²SCAN+rVV10": -0.97, "optB88-vdW": -1.04, "RPBE": -1.55, "range": "0.58 eV, 49% of their mean size (0.21 eV without RPBE)", "signs": "agree"}, "rates": {"about": "By transition-state theory, at kT/h over the highest in free energy of the top and the two sides, with no tunnelling, diffusion or count of equivalent paths. Where two fragments meet, a constant is per site, and is to be multiplied by both coverages. The adsorbate's atoms vibrate harmonically on a rigid slab, with imaginary modes and those under 50 cm⁻¹ raised to that, which understates the entropy of what is loosely bound.", "°C": [200, 300, 400], "forward": {"rev-vdW-DF2_zero_point_change_to_the_top_eV": 0.02, "rev-vdW-DF2_prefactor_over_the_top_at_300_°C_per_s": "1.9e+13", "log10_rate_constant_per_s": {"rev-vdW-DF2": [3.7, 5.4, 6.6], "r²SCAN+rVV10": [1.3, 3.5, 4.9], "optB88-vdW": [2.2, 4.1, 5.5], "RPBE": [4.1, 5.7, 6.9], "range": [2.8, 2.2, 2.0], "range_without_RPBE": [2.4, 1.9, 1.7]}}, "backward": {"rev-vdW-DF2_zero_point_change_to_the_top_eV": -0.21, "rev-vdW-DF2_prefactor_over_the_top_at_300_°C_per_s": "1.4e+12", "log10_rate_constant_per_s": {"rev-vdW-DF2": [-7.5, -4.1, -1.6], "r²SCAN+rVV10": [-7.7, -4.2, -1.7], "optB88-vdW": [-7.6, -4.1, -1.6], "RPBE": [-11.1, -7.0, -4.1], "range": [3.6, 2.9, 2.5], "range_without_RPBE": [0.2, 0.1, 0.1]}}}, "in_rev-vdW-DF2": {"apart": {"Ti(N(CH3)2)2CpN*": "Ti to 1 N and 4 Ti; N to 1 Ti (×3)", "H*": "H to 1 Ti", "Ti(N(CH3)2)CpN*": "Ti to 1 N and 4 Ti; N to 1 Ti (×2)", "HN(CH3)2*": "N to 1 Ti"}, "along_the_path": {"before": {"eV_against_the_top_on_the_structures_mesh": -0.38, "parting_Ti1–N15_Å": 2.26, "forming_N15–H31_Å": 2.43, "bonded": "Ti to 1 N and 4 Ti; N to 1 Ti (×3); H to 1 N"}, "top": {"eV_against_the_top_on_the_structures_mesh": 0.0, "parting_Ti1–N15_Å": 2.88, "forming_N15–H31_Å": 1.42, "bonded": "Ti to 1 N and 4 Ti; N to 1 Ti (×3); H to 1 N and 1 Ti"}, "after": {"eV_against_the_top_on_the_structures_mesh": -1.49, "parting_Ti1–N15_Å": 5.03, "forming_N15–H31_Å": 1.02, "bonded": "Ti to 1 N and 4 Ti; N to 1 Ti (×2)"}}, "at_the_top": {"bonds_to_the_slab_Å": {"Ti1–N(s)": [2.02], "Ti1–Ti(s)": [2.8, 2.91, 3.12, 3.17], "N6–Ti(s)": [2.23], "N15–Ti(s)": [2.27], "N30–Ti(s)": [1.86], "H31–N(s)": [1.23], "H31–Ti(s)": [1.96]}, "own_bonds_Å": {"Ti1–N6": 2.09, "C2–N6": 1.47, "N6–C7": 1.47, "C11–N15": 1.47, "N15–C16": 1.47, "Ti1–C20": 2.62, "C20–C22": 1.42, "C22–C24": 1.41, "C24–C26": 1.41, "Ti1–C28": 2.35, "C20–C28": 1.45, "C26–C28": 1.42, "Ti1–N30": 1.77}, "bader_charge_e": -0.79, "bader_charges_e": {"Ti1": 1.77, "C2": 0.31, "N6": -1.15, "C7": 0.3, "C11": 0.29, "N15": -1.11, "C16": 0.3, "C20": -0.27, "C22": -0.08, "C24": -0.05, "C26": -0.05, "C28": -0.26, "N30": -1.2}, "work_function_eV": {"clean": 3.18, "with_it": 3.7}, "d_band_centre_of_the_bonded_atoms_when_clean_eV": 0.79, "largest_move_of_a_slab_atom_Å": 0.41, "wavenumbers_cm-1": "992i 58 73 93 110 111 122 127 148 169 177 191 209 218 236 248 249 261 269 275 277 305 326 327 357 418 464 475 508 583 589 597 669 699 725 763 793 819 829 871 893 917 980 1001 1012 1019 1047 1051 1057 1061 1096 1099 1103 1111 1117 1184 1202 1210 1232 1320 1340 1364 1375 1391 1400 1410 1414 1416 1422 1432 1435 1442 1443 1452 1453 1565 2760 2772 2788 2831 2906 2913 2920 2931 2954 3041 3047 3055 3065 3087 3099 3111 3127", "structure_Å": "Ti1 0.00 0.00 2.10; C2 0.37 2.96 2.74; H3 -0.68 2.96 2.43; H4 0.41 2.95 3.85; H5 0.87 3.90 2.43; N6 1.07 1.79 2.19; C7 2.44 1.83 2.70; H8 3.01 0.94 2.42; H9 2.45 1.90 3.80; H10 2.97 2.74 2.32; C11 -2.64 -2.14 2.84; H12 -3.43 -2.92 2.72; H13 -2.47 -2.05 3.93; H14 -3.02 -1.17 2.48; N15 -1.41 -2.51 2.14; C16 -0.84 -3.69 2.80; H17 0.04 -4.07 2.24; H18 -0.48 -3.47 3.82; H19 -1.59 -4.51 2.88; C20 1.79 -1.78 2.80; H21 1.47 -2.59 2.15; C22 3.15 -1.51 3.13; H23 4.01 -1.85 2.56; C24 3.19 -0.78 4.34; H25 4.09 -0.40 4.82; C26 1.87 -0.58 4.78; H27 1.57 -0.05 5.68; C28 0.99 -1.20 3.85; H29 -0.05 -1.46 4.09; N30 -1.62 0.72 2.08; H31 -1.96 -3.31 1.09; Ti(s) 1.08 1.66 -0.03; Ti(s) 1.88 -1.34 -0.08; Ti(s) -1.90 0.91 0.25; Ti(s) -1.07 -1.99 -0.05; N(s) 0.02 -0.19 0.09; N(s) -2.22 -3.86 0.03"}}, "notes": ["Whatever has over nine atoms other than H is in a wider cell than the rest. Each energy is taken against its own cell's clean slab."], "run_times": ["a search for a fragment's poses with the learned potential PET-MAD (150 atoms): 1,337 s on 16 vCPUs (AMD EPYC).", "a search for a step's saddles with the learned potential PET-MAD (151 atoms): 4,460 s on 16 vCPUs (Intel Xeon).", "rev-vdW-DF2 search for a saddle and its ends in our DFT code, with the learned potential PET-MAD choosing the steps, 2 runs (151 atoms): 1,380 to 5,543 s each on 16 vCPUs (Intel Xeon).", "rev-vdW-DF2 relaxation of a slab in our DFT code (120 atoms): 53 s on 16 vCPUs (AMD EPYC).", "rev-vdW-DF2 single point on a slab in our DFT code, with a search for lower electronic states, 3 runs (120 to 151 atoms): 85 to 949 s each on 16 vCPUs (AMD EPYC, Intel Xeon).", "r²SCAN+rVV10 single point on a slab in our DFT code, with a search for lower electronic states, 2 runs (120 to 151 atoms): 174 to 297 s each on 16 vCPUs (AMD EPYC, Intel Xeon).", "optB88-vdW single point on a slab in our DFT code, with a search for lower electronic states, 2 runs (120 to 151 atoms): 63 to 88 s each on 16 vCPUs (AMD EPYC).", "RPBE single point on a slab in our DFT code, with a search for lower electronic states, 2 runs (120 to 151 atoms): 45 to 105 s each on 16 vCPUs (Intel Xeon).", "searches for saddles and their ends with a learned potential, and not DFT (151 atoms): 29 s on one shared H100.", "rev-vdW-DF2 force constants of an adsorbate by finite differences in our DFT code, 6 runs (151 atoms): 1,329 to 3,812 s each on 16 vCPUs (AMD EPYC, Intel Xeon)."]}